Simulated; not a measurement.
{"property": "core-level binding energies and their shifts (XPS)", "surface": "bare W(110)", "species": "What this step leaves on the surface.", "step": "Dissociative adsorption, on bare W(110): TiCl₄ dissociates at its bond to Cl", "equation": "TiCl₄ → TiCl₃* + Cl*", "notation": "A star marks what is bound to the surface.", "molecules": ["TiCl₄, titanium tetrachloride"], "structure_from": "r²SCAN+rVV10 in our DFT code relaxed it, after a search with a learned potential. In that functional the step's energy is -3.79 eV, where a negative one is downhill. That doesn't show that the step occurs, and the product may have lower forms.", "series": ["Core levels after a step on several surfaces: TiCl₄ dissociates at its bond to Cl, changing the surface", "Core levels after a step on bare W(110): MCl₄ dissociates at its bond to Cl, changing the central atom M", "Core levels after a step on bare W(110): TiL₄ dissociates at its bond to L, changing the ligand L", "Core levels after a step on bare W(110): TiCl₄ loses one Cl after another, the first as it arrives from the gas, changing the number of ligands already lost"], "slab": "The slab was cut from the bulk crystal, with 4 atomic layers. The lowest 2 are held at the bulk's places. Here its cell has 64 W, Ti and 4 Cl in all, on 1.13 nm², which makes 0.88 of the added species per nm².", "definition": "A binding energy is the energy that takes one electron out of that atom's core shell, with the other electrons relaxed and the nuclei held, as in the main line of an X-ray photoelectron spectrum (XPS). It counts from the Fermi level. For a shift from a gas, the clean face's work function is added. A shift is this line less the other, so that a positive one is a higher binding energy. Its initial-state part is the change in the depth of the shell's Kohn–Sham level without a hole, and its final-state part is the rest, which is negative where the hole is better screened. Satellites, multiplets and vibrations are left out.", "method": "Plane-wave PAW DFT in VASP 6.6.1, in r²SCAN, RPBE and PBEsol, all on that one structure, with a cutoff of 450 eV, real-space projectors, Gaussian smearing of 0.15 eV, a Γ-centred 3×3 mesh, and the Coulomb kernel cut off across the vacuum. The PAW files are W_sv_GW, Ti_sv and Cl_GW. Each energy is the difference of two self-consistent total energies, with and without the hole (ΔSCF). The hole is spherical and has no spin, and the rest of the core is frozen. The runs have no spin. The electron goes to the Fermi level. Our own classical correction, for a charge and its mirror image with the calculated dipole, takes out the repulsion of the hole's periodic images. Charges are Bader's, from critic2, and count the hole's own. They're only a rough guide to a shift, since a hole makes its atom's basin swell, and the border between two atoms of one element moves easily. So a species' gain of Bader electrons overstates what the hole draws from the slab, most of all where its atom is bonded to the surface. A bond here is a distance within about 0.4 Å of the sum of two covalent radii.", "scale": "The calculation gives only differences, so each functional is made to match one measured line of each element, which no shift depends on: Ti 2p3/2 at 453.8 eV from the Fermi level in titanium (as given by the X-Ray Data Booklet); Cl 2p3/2 at 207.39 eV in HCl gas (as given by Beach, 1985); W 4f7/2 at 31.4 eV from the Fermi level in tungsten (as given by the X-Ray Data Booklet).", "known_errors": "Our lab check was on faces of metals, clean and with atoms or small molecules. r²SCAN missed 19 measured shifts of the substrate's own top atoms by 0.07 eV on average, or 20% of their mean size (RPBE by 0.06 eV and PBEsol by 0.06 eV), and by 0.1 at most, and had the right sign in 15 of the 15 of 0.2 eV or more. It missed 34 binding energies by 0.20 eV on average, or 0.05% (RPBE by 0.26 eV and PBEsol by 0.27 eV), and by 0.7 at most. In a change of those from one species or surface to another it missed by 0.29 eV, or 23% of the changes' mean size. That met our own marks. It had no case like this one, with such a species on this sort of substrate, so these values' errors may be larger. A transition metal's own line in a compound is less sure: r²SCAN missed 6 measured shifts of Ti, Cr, Fe and Co between gases by 0.45 eV on average, or 18% (HSE06 by 0.30 eV). The scale of Ti is set in a metallic crystal, and carries over to other materials less well. On such scales r²SCAN's binding energies of gases were off from measurements by -0.1 to +0.1 eV for Sn, -1.2 to -0.3 eV for Ti, -1.1 to -0.3 eV for Cr, +0.3 to +0.4 eV for Fe and +0.2 to +0.9 eV for Co (at most 0.3%), and no other element was tested. A distance between such a line and another element's has that error too, and shifts between like compounds should be surer. On the molecules by which we chose the PAW files, r²SCAN's shifts differed on average from those of all-electron PySCF, whose whole core relaxes, by 0.09 eV for Ti (3%; 3 molecules; 0.10 eV in the final-state part alone), 0.09 eV for Cl (3%; 7 molecules; 0.03 eV in the final-state part alone) and 0.07 eV for W (1%; 4 molecules; 0.03 eV in the final-state part alone). In tests on Al, Cu or Ru, a line moved by 0.02 eV on average and 0.07 at most with the holes twice as far apart, at the same coverage (6 holes, in PBEsol); by 0.01 eV on average and 0.02 at most with a finer k-mesh (6 holes, in PBEsol); by 0.04 eV on average and 0.14 at most with a cutoff of 600 eV and exact projectors (6 holes, in r²SCAN). At the top of a tall species the holes' distance moved one by 0.11 eV. No thicker slab of a metal was tested. No shift of a surface species from a free molecule was checked against measurements, and such a one also has the error of the face's vacuum level. The lines are for this coverage, and include the field of the species in the other cells. In three PBEsol tests outside metals, a quarter of the coverage moved a line by 0.14 to 0.37 eV, or 14 to 27% of the species' change to the vacuum level. A line also depends on its structure: bonds 0.02 Å shorter moved one molecule's Hf 4f by 0.22 eV.", "doubts_on_the_structure": ["Each line's atom is described by its bonds in the structure that was used."], "substrate": {"about": "Its own lines are of a hole in a supercell of 64 atoms of the bulk crystal, at the slab's calculated lattice. The scales' crystals have lattices of their own, so even a pure metal's line can differ a little from the one that sets its scale.", "binding_energy_eV": {"W 4f7/2": {"r²SCAN": 31.39, "RPBE": 31.39, "PBEsol": 31.39}}, "clean_face's_work_function_eV": {"r²SCAN": 4.92, "RPBE": 4.68, "PBEsol": 4.92}, "work_function_with_the_species_in_r²SCAN_eV": 4.97}, "lines": [{"line": "Ti 2p3/2", "atom": "Ti1", "which_is": "Ti in Cl3Ti, bonded to 3 Cl, and to 4 W of the surface", "atoms_like_it_with_itself": 1, "bond_lengths_ang": {"Cl": [2.22, 2.33, 2.34], "surface W": [2.64, 2.97, 3.04, 3.27]}, "height_over_the_clean_face's_outermost_heavy_atom_ang": 2.3, "doubt": "So cases with and without spin compare poorly.", "binding_energy_eV": {"RPBE": 454.66, "PBEsol": 454.64}, "shifts": [{"from": "free TiCl4's Ti bonded to 4 Cl", "eV": {"RPBE": -5.25, "PBEsol": -4.99}, "initial-state_part_in_r²SCAN_eV": -1.82, "final-state_part_in_r²SCAN_eV": -3.53}], "in_r²SCAN": {"bader_charge_without_and_with_the_hole_e": [1.54, 1.16], "species'_gain_of_bader_electrons_with_the_hole": 1.27, "correction_for_the_hole's_images_already_included_eV": 0.0}}, {"line": "Cl 2p3/2", "atom": "Cl2", "which_is": "Cl, bonded to 3 W of the surface", "atoms_like_it_with_itself": 1, "bond_lengths_ang": {"surface W": [2.5, 2.56, 2.57]}, "height_over_the_clean_face's_outermost_heavy_atom_ang": 1.9, "binding_energy_eV": {"r²SCAN": 199.57, "RPBE": 199.62, "PBEsol": 199.65}, "shifts": [{"from": "free TiCl4's Cl bonded to Ti", "eV": {"r²SCAN": -1.54, "RPBE": -1.61, "PBEsol": -1.46}, "initial-state_part_in_r²SCAN_eV": 1.19, "final-state_part_in_r²SCAN_eV": -2.73}], "in_r²SCAN": {"bader_charge_without_and_with_the_hole_e": [-0.63, -0.12], "species'_gain_of_bader_electrons_with_the_hole": 0.55, "correction_for_the_hole's_images_already_included_eV": 0.0}}, {"line": "Cl 2p3/2", "atom": "Cl3", "which_is": "Cl in Cl3Ti, bonded to Ti, and to W of the surface", "atoms_like_it_with_itself": 2, "bond_lengths_ang": {"Ti": [2.34], "surface W": [2.52]}, "height_over_the_clean_face's_outermost_heavy_atom_ang": 2.6, "binding_energy_eV": {"r²SCAN": 198.93, "RPBE": 198.99, "PBEsol": 199.01}, "shifts": [{"from": "free TiCl4's Cl bonded to Ti", "eV": {"r²SCAN": -2.17, "RPBE": -2.25, "PBEsol": -2.1}, "initial-state_part_in_r²SCAN_eV": 0.26, "final-state_part_in_r²SCAN_eV": -2.43}], "in_r²SCAN": {"bader_charge_without_and_with_the_hole_e": [-0.62, -0.07], "species'_gain_of_bader_electrons_with_the_hole": 0.61, "range_of_the_like_atoms'_initial-state_shifts_from_this_one_eV": [0.0, 0.17], "correction_for_the_hole's_images_already_included_eV": -0.01}}, {"line": "Cl 2p3/2", "atom": "Cl4", "which_is": "Cl in Cl3Ti, bonded to Ti", "atoms_like_it_with_itself": 1, "bond_lengths_ang": {"Ti": [2.22]}, "height_over_the_clean_face's_outermost_heavy_atom_ang": 3.8, "binding_energy_eV": {"r²SCAN": 198.3, "RPBE": 198.35, "PBEsol": 198.36}, "shifts": [{"from": "free TiCl4's Cl bonded to Ti", "eV": {"r²SCAN": -2.81, "RPBE": -2.88, "PBEsol": -2.75}, "initial-state_part_in_r²SCAN_eV": -0.8, "final-state_part_in_r²SCAN_eV": -2.01}], "in_r²SCAN": {"bader_charge_without_and_with_the_hole_e": [-0.6, 0.02], "species'_gain_of_bader_electrons_with_the_hole": 0.69, "correction_for_the_hole's_images_already_included_eV": -0.07}}, {"line": "W 4f7/2", "atom": "W5", "which_is": "surface W bonded to 10 W, and to Cl and Ti of the species", "atoms_like_it_with_itself": 3, "bond_lengths_ang": {"W": "2.71 to 3.24", "species Cl": [2.51], "species Ti": [2.97]}, "height_over_the_clean_face's_outermost_heavy_atom_ang": 0.1, "binding_energy_eV": {"r²SCAN": 31.29, "RPBE": 31.3, "PBEsol": 31.31}, "shifts": [{"from": "the substrate's own line", "eV": {"r²SCAN": -0.1, "RPBE": -0.09, "PBEsol": -0.08}, "initial-state_part_in_r²SCAN_eV": 0.02, "final-state_part_in_r²SCAN_eV": -0.12}], "in_r²SCAN": {"bader_charge_without_and_with_the_hole_e": [0.14, -0.45], "range_of_the_like_atoms'_initial-state_shifts_from_this_one_eV": [-0.04, 0.04], "correction_for_the_hole's_images_already_included_eV": 0.0}}, {"line": "W 4f7/2", "atom": "W6", "which_is": "surface W bonded to 10 W, and to Cl of the species", "atoms_like_it_with_itself": 2, "bond_lengths_ang": {"W": "2.69 to 3.17", "species Cl": [2.57]}, "height_over_the_clean_face's_outermost_heavy_atom_ang": 0.0, "binding_energy_eV": {"r²SCAN": 31.23, "RPBE": 31.24, "PBEsol": 31.25}, "shifts": [{"from": "the substrate's own line", "eV": {"r²SCAN": -0.16, "RPBE": -0.15, "PBEsol": -0.14}, "initial-state_part_in_r²SCAN_eV": 0.03, "final-state_part_in_r²SCAN_eV": -0.19}], "in_r²SCAN": {"bader_charge_without_and_with_the_hole_e": [0.1, -0.46], "correction_for_the_hole's_images_already_included_eV": 0.0}}, {"line": "W 4f7/2", "atom": "W7", "which_is": "surface W bonded to 10 W, and to Ti of the species", "atoms_like_it_with_itself": 1, "bond_lengths_ang": {"W": "2.67 to 3.24", "species Ti": [2.64]}, "height_over_the_clean_face's_outermost_heavy_atom_ang": 0.0, "binding_energy_eV": {"r²SCAN": 30.92, "RPBE": 30.95, "PBEsol": 30.97}, "shifts": [{"from": "the substrate's own line", "eV": {"r²SCAN": -0.47, "RPBE": -0.44, "PBEsol": -0.42}, "initial-state_part_in_r²SCAN_eV": -0.41, "final-state_part_in_r²SCAN_eV": -0.06}], "in_r²SCAN": {"bader_charge_without_and_with_the_hole_e": [-0.23, -0.84], "correction_for_the_hole's_images_already_included_eV": 0.0}}], "agreement_of_the_functionals": {"shifts_whose_sign_they_agree_on": 6, "shifts_whose_sign_they_disagree_on": 0, "other_shifts_within_0.1_eV_of_zero_in_one_or_more": 1, "their_mean_span": "0.12 eV, or 7% of the shifts' mean size"}, "clean_face's_top_atoms'_binding_energies_in_r²SCAN_eV": ["W bonded to 10 W, 0.0 Å deep: 31.16", "W bonded to 14 W, 2.2 Å deep: 31.40"], "structure": {"about": "In Å, with z along the outward normal. The atoms with lines are numbered, and the rest of the species and the slab's nearest atoms follow.", "cell_ang": [[10.951, 0.0, 0.0], [-3.65, 10.325, 0.0], [0.0, 0.0, 21.0]], "atoms": ["Ti1 0.00 0.00 0.00", "Cl2 -3.41 1.98 -0.39", "Cl3 1.77 -1.49 0.31", "Cl4 -0.06 1.64 1.49", "W5 -1.28 -1.51 -2.22", "W6 -3.07 3.69 -2.28", "W7 0.60 1.12 -2.31", "Cl -1.72 -1.56 0.25", "W -2.07 1.07 -2.29", "W 1.50 -1.48 -2.19", "W -4.89 1.09 -2.28", "W 1.50 2.40 -4.50", "W -3.99 6.21 -2.33", "W -3.98 2.38 -4.46", "W -0.32 -0.21 -4.48", "W -2.15 4.97 -4.48", "W -0.32 3.68 -2.31", "W -4.01 -1.50 -2.33", "W -2.16 -2.78 -4.48", "W 3.34 1.10 -2.32", "W -5.86 3.70 -2.30", "W -1.24 2.39 -4.47", "W 2.41 -0.20 -4.48", "W 2.39 3.66 -2.32", "W -4.88 4.96 -4.47", "W -1.25 6.24 -2.33", "W -3.06 -0.20 -4.46", "W -3.08 -4.09 -2.34", "W 0.57 -2.77 -4.47"]}, "run_times": ["the ground state of a slab in VASP, in PBEsol and then RPBE and then r²SCAN (69 atoms): 3,092 s on 16 vCPUs (Intel Xeon).", "a core hole of a slab in VASP, in PBEsol and then RPBE and then r²SCAN, 7 runs (69 atoms): 5,058 to 7,820 s each on 16 vCPUs (AMD EPYC, Intel Xeon)."]}